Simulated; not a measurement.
{"material": "amorphous SiO₂/largely crystalline HfO₂ with an oxide layer of 75% Sr and 25% Pr", "family": "dipole layers between amorphous silica and largely crystalline hafnia", "design": {"dopant": "Sr", "codopant": "Pr", "share": 25}, "added_cations_1e14_per_cm2": {"Pr": 1.81, "Sr": 5.44}, "method": "Learned potentials made this structure. NEP89 quenched the two films, and PET-MAD relaxed them, and then, with every mass set to 25 u, melted the middle of the stack at 5000 K, held it at 3200 K for 4.5 ps, cooled it to 1400 K in 9 ps and then to 100 K, and relaxed it. r²SCAN in our DFT code at 500 eV (PAW, Γ point, dipole correction) then relaxed it for up to 12 steps, towards 0.12 eV/Å. Atoms tagged 0 stayed where the potentials put them, and those tagged 2 moved as one body. The undoped stacks' and crystalline oxides' values were calculated beforehand in our DFT code, with the same PAW files. A threshold shift is the vacuum step of a blank, which is the same stack with a layer of HfO₂, less this stack's. The learned potential is poor for open 4f shells, so it melted La in place of Pr, and only the DFT relaxation tells the two apart. There Pr is trivalent, with its 4f electrons held in the core, so their levels are left out of the gap.", "check_against_measurements": "This method missed its check: for six elements, differences between mean shifts were 0.32 V off, where 0.25 was allowed and predicting no change gives 0.44. That supports a large change's direction, and not its size. The other quantities are unchecked. No measured shift was compared for Pr. Measured with Sr alone, in other stacks: the most negative of five caps of unknown dose (Kirsch et al., Applied Physics Letters, 2008), whose shifts were 0.25 to 0.6 V in size (Sivasubramani et al., VLSI Symposium 2007).", "limits": "There is no silicon channel, gate metal or fixed charge, and the layer was put at the interface by hand. The potentials have no explicit long-range electrostatics. PET-MAD's energies favour large dipoles more than r²SCAN's do, so it probably exaggerates differences between layers. The slab's free faces can set its gap. The melt's height is fixed by an assumed volume for each oxide, which the added thickness mostly repeats.", "note": "This is one small glass. Its step scatters from glass to glass by 0.6 to 1.2 V, depending on the layer, so only the mean of many is a prediction. A state's shares are as our DFT code divides it among the atoms, and another division would give other shares.", "caution": "Some of these results are doubtful; see the notes after them.", "zero_of_the_shifts": "The blank only adds HfO₂ to HfO₂, which should shift nothing, yet its vacuum step lies 0.26 ± 0.05 V from that of the stack with no layer, for an unknown cause. So the zero of these shifts is unsure by about that much, and those from the blank were mostly more negative than the measured ones.", "threshold_shift_of_all_cells_V": {"mean": -0.888, "standard_error": 0.077, "cells": 127, "mean_from_the_stack_with_no_layer": -0.621}, "r2SCAN": {"vacuum_step_hafnia_less_silica_eV": -0.533, "slab_gap_eV": 3.856, "highest_filled_state_shares": {"Si": 0.0, "O": 0.96, "Hf": 0.04, "Sr": 0.0, "Pr": 0.0}, "lowest_empty_state_shares": {"Si": 0.06, "O": 0.55, "Hf": 0.06, "Sr": 0.14, "Pr": 0.2}, "threshold_shift_V": -1.083, "largest_force_left_eV_per_angstrom": 0.333, "dopants": {"Pr": {"effective_coordination_number": 4.58, "oxygen_bond_angstrom": 2.376, "share_of_its_oxygens_on_Si": 0.67, "share_of_its_oxygens_on_Hf": 0.22}, "Sr": {"effective_coordination_number": 5.62, "oxygen_bond_angstrom": 2.579, "share_of_its_oxygens_on_Si": 0.45, "share_of_its_oxygens_on_Hf": 0.71}}, "Si_O_Si_bridges": 41, "oxygens_on_one_Si": 14, "O_O_bonds": 0}, "structure_from_the_learned_potentials": {"cell_angstrom": [10.5, 10.5, 29.0], "elements": "Si O Si O O O O O O Si O O O O Si Si O Si O Si O O O O Si O Si Si O O Si O O Si Si Si O O O Si O Si O O O Si Si Si Si O O O O O O O O O O O Si Si O O Si O O Si O O O O Hf O O O O O O O O O O O Hf Hf Hf O Hf O O O O O Hf Hf O O Hf O Hf O O O Hf O O O O Hf Hf O O Hf O O O O Hf Hf O O Hf Hf O O Hf O O Hf O O O Hf Hf O O O Hf O Hf O Hf O Sr Sr Pr Sr Sr O O Sr O O O O O Pr O Sr O", "tags": "11101010110010101110000110000110000010011010110111100110111000100001110011112122211211121222111221212222121122212221211121121112211112211221222211111111111111111", "positions_angstrom": [[4.112, 3.383, 16.336], [10.424, 1.059, 10.278], [2.019, 1.119, 16.562], [9.895, 1.526, 6.099], [6.476, 2.858, 12.429], [2.95, 8.216, 5.377], [2.005, 0.346, 17.999], [3.954, 6.67, 8.801], [9.102, 2.8, 11.84], [9.931, 1.355, 11.846], [7.539, 0.433, 5.33], [5.524, 9.154, 5.302], [1.547, 7.534, 11.746], [8.316, 4.594, 7.742], [7.03, 7.911, 9.947], [4.426, 3.384, 8.624], [3.36, 2.024, 16.742], [7.159, 4.891, 8.829], [2.131, 2.324, 10.387], [0.412, 2.685, 6.642], [1.203, 8.597, 7.288], [1.874, 0.763, 8.266], [1.94, 2.366, 6.225], [7.172, 6.528, 9.078], [8.674, 6.446, 12.102], [10.326, 4.081, 6.077], [7.068, 9.426, 5.772], [8.041, 10.284, 8.371], [0.317, 2.795, 8.27], [3.045, 9.041, 9.891], [3.262, 3.146, 11.272], [9.375, 7.399, 7.322], [2.1, 6.208, 6.871], [9.219, 7.242, 5.705], [4.06, 9.236, 6.031], [2.875, 1.327, 7.076], [0.745, 1.506, 12.788], [3.12, 4.274, 8.296], [8.546, 5.795, 5.38], [7.722, 3.642, 11.744], [5.475, 8.285, 10.008], [1.636, 7.568, 6.098], [7.549, 7.478, 11.456], [5.764, 4.244, 8.271], [7.468, 4.118, 10.221], [5.413, 1.62, 12.76], [8.265, 1.59, 6.207], [4.145, 8.272, 9.054], [0.691, 6.949, 10.524], [4.511, 3.204, 10.231], [7.748, 9.406, 9.747], [0.289, 7.352, 5.172], [3.415, 0.221, 6.032], [9.896, 6.089, 11.111], [3.826, 2.196, 12.519], [9.588, 9.929, 8.036], [7.922, 5.062, 12.581], [3.963, 8.803, 13.162], [9.014, 0.223, 12.499], [7.849, 1.303, 7.786], [10.303, 8.498, 8.085], [2.657, 5.803, 8.346], [1.5, 5.992, 9.477], [7.112, 9.356, 7.404], [8.732, 4.411, 6.198], [4.313, 8.902, 7.582], [8.168, 8.371, 5.17], [1.032, 1.746, 9.302], [9.225, 5.369, 18.071], [10.494, 8.116, 9.633], [4.19, 2.051, 7.722], [7.878, 3.098, 5.706], [2.443, 1.417, 19.688], [4.745, 8.453, 19.547], [9.905, 8.273, 18.713], [7.809, 10.225, 15.634], [0.703, 4.166, 23.829], [4.166, 0.484, 20.105], [4.204, 4.167, 23.829], [0.704, 9.416, 23.829], [9.456, 1.757, 21.82], [7.661, 0.188, 20.234], [3.384, 4.17, 15.086], [7.704, 9.415, 23.828], [10.231, 3.825, 17.043], [2.917, 6.007, 16.2], [7.008, 1.456, 16.687], [4.206, 9.415, 23.829], [5.911, 10.064, 19.316], [5.955, 9.733, 22.009], [5.953, 1.76, 21.82], [9.456, 9.732, 22.008], [7.132, 8.332, 18.67], [5.697, 0.077, 17.423], [9.994, 6.806, 15.159], [2.454, 8.265, 23.4], [4.201, 6.975, 23.767], [0.717, 2.114, 16.283], [9.455, 3.016, 23.402], [0.849, 5.894, 20.071], [4.205, 5.6, 22.299], [7.707, 4.166, 23.83], [7.707, 6.974, 23.77], [4.206, 1.726, 23.776], [8.585, 8.876, 17.127], [2.454, 4.484, 22.011], [0.665, 0.506, 20.18], [3.908, 4.552, 17.466], [9.456, 4.48, 22.007], [5.955, 3.015, 23.402], [9.456, 8.264, 23.4], [6.848, 2.19, 18.637], [0.705, 6.974, 23.773], [4.206, 0.353, 22.304], [2.449, 7.011, 21.815], [10.292, 8.599, 15.996], [0.706, 1.725, 23.775], [6.313, 5.469, 18.057], [5.903, 6.796, 19.544], [9.292, 1.14, 19.549], [2.456, 1.763, 21.821], [8.177, 7.163, 16.054], [9.541, 6.612, 19.595], [2.455, 3.017, 23.404], [2.232, 3.242, 19.306], [8.819, 0.433, 17.766], [2.565, 5.166, 19.061], [5.956, 4.483, 22.011], [5.956, 7.008, 21.817], [7.606, 4.028, 18.591], [9.982, 4.765, 15.271], [1.351, 4.926, 17.29], [7.699, 5.704, 20.18], [7.706, 0.35, 22.302], [0.704, 5.602, 22.299], [9.526, 3.0, 18.972], [4.433, 6.866, 15.243], [7.705, 1.724, 23.771], [0.706, 0.352, 22.302], [2.811, 6.952, 17.946], [7.707, 5.599, 22.3], [9.458, 7.008, 21.817], [5.955, 8.265, 23.399], [2.456, 9.736, 22.012], [4.368, 9.573, 15.476], [6.594, 5.408, 15.635], [3.039, 10.208, 11.764], [10.26, 0.11, 14.688], [2.223, 8.572, 19.562], [5.676, 0.98, 14.222], [5.665, 3.031, 16.115], [7.068, 9.589, 13.079], [5.432, 0.398, 11.714], [2.728, 4.482, 11.95], [1.587, 6.474, 14.718], [9.18, 7.242, 13.404], [4.233, 5.686, 20.127], [3.286, 6.678, 12.968], [2.182, 0.125, 15.325], [1.299, 3.621, 13.875], [8.155, 3.314, 16.701]]}, "structure_after_r2SCAN": {"cell_angstrom": [10.5, 10.5, 29.0], "elements": "Si O Si O O O O O O Si O O O O Si Si O Si O Si O O O O Si O Si Si O O Si O O Si Si Si O O O Si O Si O O O Si Si Si Si O O O O O O O O O O O Si Si O O Si O O Si O O O O Hf O O O O O O O O O O O Hf Hf Hf O Hf O O O O O Hf Hf O O Hf O Hf O O O Hf O O O O Hf Hf O O Hf O O O O Hf Hf O O Hf Hf O O Hf O O Hf O O O Hf Hf O O O Hf O Hf O Hf O Sr Sr Pr Sr Sr O O Sr O O O O O Pr O Sr O", "tags": "11101010110010101110000110000110000010011010110111100110111000100001110011112122211211121222111221212222121122212221211121121112211112211221222211111111111111111", "positions_angstrom": [[3.86, 2.772, 16.144], [10.275, 1.0, 10.13], [1.74, 0.497, 15.988], [9.895, 1.526, 6.099], [6.404, 2.88, 12.392], [2.95, 8.216, 5.377], [1.692, -0.333, 17.395], [3.954, 6.67, 8.801], [9.06, 2.641, 11.824], [9.758, 1.104, 11.709], [7.539, 0.433, 5.33], [5.524, 9.154, 5.302], [1.415, 7.615, 11.743], [8.316, 4.594, 7.742], [7.055, 7.879, 9.89], [4.426, 3.384, 8.624], [3.143, 1.324, 16.115], [7.164, 4.865, 8.822], [2.038, 2.218, 10.424], [0.412, 2.685, 6.642], [1.203, 8.597, 7.288], [1.874, 0.763, 8.266], [1.94, 2.366, 6.225], [7.165, 6.496, 9.031], [8.705, 6.371, 12.028], [10.326, 4.081, 6.077], [7.068, 9.426, 5.772], [8.041, 10.284, 8.371], [0.317, 2.795, 8.27], [3.068, 9.035, 9.945], [3.22, 3.022, 11.231], [9.375, 7.399, 7.322], [2.1, 6.208, 6.871], [9.219, 7.242, 5.705], [4.06, 9.236, 6.031], [2.875, 1.327, 7.076], [0.61, 1.026, 12.601], [3.12, 4.274, 8.296], [8.546, 5.795, 5.38], [7.726, 3.556, 11.701], [5.508, 8.266, 9.987], [1.636, 7.568, 6.098], [7.591, 7.4, 11.382], [5.764, 4.244, 8.271], [7.48, 4.041, 10.18], [5.387, 1.591, 12.708], [8.265, 1.59, 6.207], [4.148, 8.281, 9.073], [0.648, 6.953, 10.498], [4.479, 3.114, 10.214], [7.752, 9.379, 9.723], [0.289, 7.352, 5.172], [3.415, 0.221, 6.032], [9.894, 5.999, 11.002], [3.764, 2.1, 12.502], [9.588, 9.929, 8.036], [7.916, 4.998, 12.499], [4.103, 8.551, 13.091], [8.723, 0.022, 12.241], [7.849, 1.303, 7.786], [10.303, 8.498, 8.085], [2.657, 5.803, 8.346], [1.52, 6.021, 9.488], [7.112, 9.356, 7.404], [8.732, 4.411, 6.198], [4.313, 8.902, 7.582], [8.168, 8.371, 5.17], [0.973, 1.693, 9.284], [8.655, 4.761, 17.433], [10.45, 8.12, 9.628], [4.19, 2.051, 7.722], [7.878, 3.098, 5.706], [1.815, 0.706, 19.184], [4.169, 7.761, 18.921], [9.383, 7.556, 18.428], [7.412, 9.502, 15.202], [0.086, 3.401, 23.303], [3.564, -0.233, 19.608], [3.587, 3.401, 23.303], [0.086, 8.65, 23.304], [8.838, 0.992, 21.294], [7.119, -0.592, 19.737], [3.392, 3.651, 14.831], [7.087, 8.649, 23.303], [9.844, 3.116, 16.604], [2.632, 5.339, 15.934], [6.754, 0.75, 16.172], [3.588, 8.649, 23.304], [5.349, 9.366, 18.925], [5.338, 8.967, 21.484], [5.335, 0.994, 21.294], [8.838, 8.966, 21.483], [6.635, 7.635, 18.231], [5.369, -0.468, 17.073], [9.745, 6.168, 15.065], [1.836, 7.499, 22.874], [3.584, 6.209, 23.241], [0.478, 1.528, 15.766], [8.838, 2.25, 22.876], [0.176, 5.101, 19.596], [3.588, 4.834, 21.773], [7.089, 3.4, 23.304], [7.09, 6.208, 23.244], [3.588, 0.96, 23.251], [8.155, 8.235, 16.819], [1.837, 3.719, 21.485], [0.054, -0.167, 19.616], [3.314, 3.783, 17.285], [8.838, 3.714, 21.481], [5.338, 2.249, 22.877], [8.838, 7.499, 22.875], [6.748, 1.541, 18.359], [0.087, 6.208, 23.248], [3.589, -0.413, 21.778], [1.831, 6.245, 21.29], [10.015, 7.944, 15.939], [0.088, 0.959, 23.25], [5.739, 4.983, 17.404], [5.288, 6.093, 18.996], [8.577, 0.687, 19.072], [1.839, 0.997, 21.296], [7.816, 6.605, 15.584], [8.896, 5.848, 19.118], [1.837, 2.251, 22.878], [1.544, 2.505, 18.718], [8.445, -0.206, 17.29], [1.953, 4.449, 18.723], [5.338, 3.717, 21.486], [5.338, 6.242, 21.292], [7.026, 3.434, 17.847], [9.62, 4.148, 14.819], [0.856, 4.419, 16.785], [7.065, 4.896, 19.604], [7.088, -0.416, 21.776], [0.087, 4.836, 21.774], [9.132, 2.49, 18.443], [4.091, 6.378, 15.015], [7.087, 0.958, 23.246], [0.089, -0.413, 21.777], [2.366, 6.25, 17.653], [7.09, 4.834, 21.774], [8.84, 6.242, 21.292], [5.337, 7.5, 22.874], [1.838, 8.971, 21.487], [3.977, 8.785, 15.534], [6.278, 4.86, 15.006], [2.912, 10.075, 11.949], [10.013, -0.829, 14.177], [1.439, 7.939, 18.992], [5.776, 1.014, 14.174], [5.451, 2.587, 16.345], [6.654, 9.32, 12.865], [5.303, 0.376, 11.669], [2.678, 4.37, 11.86], [1.352, 5.888, 14.432], [9.302, 7.093, 13.323], [3.685, 4.918, 19.666], [3.054, 6.471, 12.861], [1.924, -0.516, 14.742], [1.08, 3.21, 13.634], [7.876, 2.538, 16.099]]}, "notes_on_the_results": {"known_limit": "Where our DFT code holds a lanthanide's 4f shell in the core, it uses pslibrary's PAW files with an added f projector. That projector was set by agreement with VASP, so a repeat in VASP isn't wholly independent. "}, "run_times": ["melt and quench of 2 cells with the learned potential PET-MAD, 64 runs (161 atoms): 2,069 to 5,123 s each on 4 vCPUs (AMD EPYC, Intel Xeon).", "r²SCAN relaxation in our DFT code, 127 runs (161 atoms): 134 to 1,292 s each on 16 vCPUs (AMD EPYC, Intel Xeon).", "HSE06 single point in our DFT code, 4 runs (161 atoms): 418 to 782 s each on 16 vCPUs (AMD EPYC, Intel Xeon)."]}